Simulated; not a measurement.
{"step": "AlH(CH3)2* → Al(CH3)2* + H*", "face": "Al₃Sc(111)", "about": "Part of a network of reactions for the thermal atomic layer deposition of Al3Sc on itself. The slab was cut from the crystal at rev-vdW-DF2's lattice (a = 4.094 Å), and is 7.3 Å thick, with its lowest 50% of atoms held and Al and Sc outermost. In rev-vdW-DF2 it had the lowest surface energy of 9 endings of 5 low-index faces that aren't polar, each in its smallest cell, at chemical potentials midway between those of the film's equilibria with its two neighbouring solids. In rev-vdW-DF2's tests of this slab with Cl, CO and an adatom, a finer k-mesh than the energies' moved an energy of adsorption by up to 0.03 eV (2.3%), a wider cell (where the site was the same) by 0.04 eV (2.8%), and more held layers by 0.11 eV (7.6%), where the percentages are of those energies' mean size.", "method": "Plane-wave PAW DFT in our DFT code. rev-vdW-DF2 made the structures and vibrations, from starts that learned potentials proposed, and r²SCAN+rVV10, optB88-vdW and RPBE are single points on those structures. optB88-vdW is close kin to rev-vdW-DF2, so their agreement shows little, and RPBE has no dispersion, so it binds large fragments too weakly. A star marks what is adsorbed. Each fragment is alone in its cell on a clean face, where a film that grows is crowded and rough. Energies are electronic, with no zero-point energy unless they say so. The slab is Al48Sc16, with its lowest 32 atoms held, in a cell of 1.16 nm² by 25 Å, with a dipole correction. Its k-mesh is 2×2 shifted for structures and 3×3 shifted for energies, which are extrapolated from a Gaussian smearing of 0.2 eV. Each energy had a search for lower electronic states. rev-vdW-DF2's also tested for a magnet, and the other methods have spin only where it found one. Wavenumbers are with the slab held still, so by the reduced mass the stretch of a bond to one of its atoms is too low, by up to about half where that atom is much the lighter. Reactants and products are each at their lowest found, and apart, from runs that aren't among those timed here. For a metal complex that any cycle doses, a whole silane, H2, O2, O3 and N2O, that is only among the forms in which it lands from the gas. Free molecules and solids were relaxed in rev-vdW-DF2 too, in cells and meshes of their own, and each method has one cutoff for them and the slab. Atoms count as bonded within 1.22 times the sum of their covalent radii plus 0.1 Å, and hollows of different stacking aren't told apart.", "search": "The learned potential PET-MAD began 18 scans and 40 guesses with the bonds half made, and refined the lowest, which it also tried at 24 other places. Another learned potential climbed from 32 copies of the lowest tops. DFT tried 4 of the lowest paths, and a lower one may exist. Moves between sites and conformers are taken to be faster than the step. One calculator jumped between all these structures, which is the likely cause of any warning on its trajectory's energy.", "known_errors": ["Against 15 barriers of small molecules on Ru, Rh, Ir and NiAl, derived from measurements (three are those of functionals that match molecular beams, one of them RPBE), the mean absolute error was 0.41 eV (46% of the mean size) in rev-vdW-DF2, 0.50 (55%) in r²SCAN+rVV10, 0.35 (39%) in optB88-vdW and 0.16 (18%) in RPBE. On average rev-vdW-DF2 put the 7 from the gas 0.56 eV (77%) too low, the 5 splittings on the surface 0.29 eV (31%) too low and the 3 recombinations 0.28 eV (22%) too high. In rev-vdW-DF2, 29 differences between them of over 0.2 eV (0.87 on average) were 58% off, and 86% had the right sign. So rev-vdW-DF2 missed our pass mark (0.2 eV and 25%, with differences under 50% off and 85% right in sign). RPBE met it. Trends between faces are barely tested. No measured case had a halogen, a precursor or a large ligand, or was on Mo or a silicide.", "In all 26 whole reactions that were checked against tabulated enthalpies (of metal halides, carbonyls and RuO₄), all four methods put the way from the gaseous precursor to the film too far uphill, by a mean 1.6 to 1.9 eV a molecule (47% to 57% of the mean size). Their spread doesn't show this error, and how it's shared among the steps is unknown.", "A random 162 steps were searched again on PET-MAD alone, about three times as hard and from another seed. In rev-vdW-DF2 its top was over 0.1 eV lower (about 14% of a typical barrier) in 24, and that much higher in 11. Only 10 of the lower ones were converged saddles that lead to the products, and those were at most 0.5 eV lower.", "As a test of the program alone, VASP made r²SCAN+rVV10 single points on the same structures for 1099 steps of smaller fragments without spin. Its barriers differed from our DFT code's by a mean 0.004 eV (0.6% of their mean size), and by at most 0.03."], "outcome": "The top is a saddle that was converged on DFT's forces, with a negative curvature along its mode. DFT relaxations from its two sides gave the structures before and after it. Those could stop at 0.05 eV/Å, so either may be a shelf and no true minimum.", "top_above_the_reactants_eV": {"rev-vdW-DF2": 0.0, "r²SCAN+rVV10": 0.0, "optB88-vdW": 0.01, "RPBE": 0.0, "range": "0.01 eV, of values near zero (0.01 eV without RPBE)"}, "top_above_the_free_molecule_eV": {"rev-vdW-DF2": -1.62, "r²SCAN+rVV10": -1.81, "optB88-vdW": -1.59, "RPBE": -0.89, "range": "0.92 eV, 62% of their mean size (0.22 eV without RPBE)", "signs": "agree"}, "reaction_energy_eV": {"rev-vdW-DF2": -0.3, "r²SCAN+rVV10": -0.33, "optB88-vdW": -0.31, "RPBE": -0.32, "range": "0.03 eV, 10% of their mean size (0.03 eV without RPBE)", "signs": "agree"}, "rates": {"about": "By transition-state theory, at kT/h over the highest in free energy of the top and the two sides, with no tunnelling, diffusion or count of equivalent paths. Where two fragments meet, a constant is per site, and is to be multiplied by both coverages. The adsorbate's atoms vibrate harmonically on a rigid slab, with imaginary modes and those under 50 cm⁻¹ raised to that, which understates the entropy of what is loosely bound.", "°C": [200, 300, 400], "forward": {"rev-vdW-DF2_zero_point_change_to_the_top_eV": -0.02, "rev-vdW-DF2_prefactor_over_the_top_at_300_°C_per_s": "4.3e+12", "log10_rate_constant_per_s": {"rev-vdW-DF2": [12.8, 12.8, 12.8], "r²SCAN+rVV10": [12.9, 12.8, 12.8], "optB88-vdW": [12.8, 12.8, 12.8], "RPBE": [12.9, 12.9, 12.8], "range": [0.1, 0.1, 0.0], "range_without_RPBE": [0.1, 0.0, 0.0]}}, "backward": {"rev-vdW-DF2_zero_point_change_to_the_top_eV": -0.03, "rev-vdW-DF2_prefactor_over_the_top_at_300_°C_per_s": "7.1e+12", "log10_rate_constant_per_s": {"rev-vdW-DF2": [9.9, 10.4, 10.8], "r²SCAN+rVV10": [9.7, 10.2, 10.7], "optB88-vdW": [9.8, 10.4, 10.8], "RPBE": [9.8, 10.4, 10.8], "range": [0.2, 0.2, 0.1], "range_without_RPBE": [0.2, 0.2, 0.1]}}, "from_the_gas": {"about": "Of an ideal gas that is trapped at every collision, and then either leaves or takes this step, on 15 sites a nm².", "collisions_per_site_and_s_at_10_Pa": [11000.0, 9600.0, 8900.0], "log10_chance_per_collision": {"rev-vdW-DF2": [0.0, 0.0, 0.0], "r²SCAN+rVV10": [0.0, 0.0, 0.0], "optB88-vdW": [0.0, 0.0, 0.0], "RPBE": [0.0, 0.0, 0.0], "range": [0.0, 0.0, 0.0], "range_without_RPBE": [0.0, 0.0, 0.0]}}}, "in_rev-vdW-DF2": {"apart": {"AlH(CH3)2*": "Al to 2 Al and 1 Sc; C to 1 Sc; H to 1 Al and 1 Sc", "Al(CH3)2*": "Al to 2 Al and 1 Sc; C to 1 Sc", "H*": "H to 2 Al and 1 Sc"}, "along_the_path": {"before": {"eV_against_the_top_on_the_structures_mesh": 0.0, "parting_Al1–H10_Å": 1.92, "bonded": "Al to 2 Al and 1 Sc; C to 1 Sc; H to 1 Al and 1 Sc"}, "top": {"eV_against_the_top_on_the_structures_mesh": 0.0, "parting_Al1–H10_Å": 2.07, "bonded": "Al to 2 Al and 1 Sc; C to 1 Sc; H to 1 Al and 1 Sc"}, "after": {"eV_against_the_top_on_the_structures_mesh": -0.02, "parting_Al1–H10_Å": 2.52, "bonded": "Al to 2 Al and 1 Sc; C to 1 Sc; H to 2 Al and 1 Sc"}}, "at_the_top": {"bonds_to_the_slab_Å": {"Al1–Al(s)": [2.68, 2.91], "Al1–Sc(s)": [2.81], "C6–Sc(s)": [2.79], "H10–Al(s)": [1.87], "H10–Sc(s)": [2.06]}, "own_bonds_Å": {"Al1–C2": 1.96, "Al1–C6": 2.0}, "bader_charge_e": -0.76, "bader_charges_e": {"Al1": 1.62, "C2": -0.72, "C6": -0.75}, "work_function_eV": {"clean": 4.43, "with_it": 4.2}, "d_band_centre_of_the_bonded_atoms_when_clean_eV": 1.95, "largest_move_of_a_slab_atom_Å": 0.16, "wavenumbers_cm-1": "64i 53 81 89 115 150 159 207 216 237 536 576 600 631 655 707 962 1055 1170 1211 1351 1390 1395 1400 2826 2925 2936 2992 2997 3021", "structure_Å": "Al1 0.00 0.00 2.14; C2 1.34 -0.29 3.55; H3 2.23 -0.81 3.18; H4 0.90 -0.89 4.36; H5 1.65 0.67 3.98; C6 -1.70 0.87 2.74; H7 -2.24 0.10 3.31; H8 -1.40 1.67 3.43; H9 -2.48 1.32 2.09; H10 0.20 1.70 0.98; Sc(s) -1.45 1.01 -0.04; Al(s) 1.50 0.97 -0.15; Al(s) -0.05 -1.57 -0.03"}}, "run_times": ["a search for a fragment's poses with the learned potential PET-MAD (74 atoms): 1,032 s on 16 vCPUs (AMD EPYC).", "a search for a step's saddles with the learned potential PET-MAD (74 atoms): 1,008 s on 16 vCPUs (Intel Xeon).", "rev-vdW-DF2 search for a saddle and its ends in our DFT code, with the learned potential PET-MAD choosing the steps, 2 runs (74 atoms): 285 to 530 s each on 16 vCPUs (AMD EPYC).", "rev-vdW-DF2 relaxation of a slab in our DFT code (64 atoms): 17 s on 16 vCPUs (AMD EPYC).", "rev-vdW-DF2 single point on a slab in our DFT code, with a search for lower electronic states, 3 runs (64 to 74 atoms): 14 to 264 s each on 16 vCPUs (AMD EPYC).", "r²SCAN+rVV10 single point on a slab in our DFT code, with a search for lower electronic states, 2 runs (64 to 74 atoms): 59 to 95 s each on 16 vCPUs (AMD EPYC).", "optB88-vdW single point on a slab in our DFT code, with a search for lower electronic states, 2 runs (64 to 74 atoms): 23 to 108 s each on 16 vCPUs (AMD EPYC, Intel Xeon).", "RPBE single point on a slab in our DFT code, with a search for lower electronic states, 2 runs (64 to 74 atoms): 12 to 33 s each on 16 vCPUs (AMD EPYC).", "searches for saddles and their ends with a learned potential, and not DFT (74 atoms): 27 s on one shared H100.", "rev-vdW-DF2 force constants of an adsorbate by finite differences in our DFT code, 2 runs (74 atoms): 321 to 366 s each on 16 vCPUs (AMD EPYC)."]}